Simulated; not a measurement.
{"formula": "Ag4SeS", "space_group": "P4mm", "property": "band gap", "method": {"name": "HSE06, without phonons or spin–orbit coupling, but for the values that name the coupling", "program": "dft", "known_error": "In our tests on 80 compounds of Cu or Ag, HSE06 missed the measured gap by 0.35 eV on average, and was usually too narrow."}, "structure": {"cell": {"a": 5.831, "c": 4.154}, "sites": [["Ag", "4d", 0.2517, 0.2517, 0], ["Se", "1a", 0, 0, 0.3566], ["S", "1b", 0.5, 0.5, 0.678]], "relaxed_in": "r²SCAN", "starting_structure": "a calculated one from the Open Quantum Materials Database"}, "values": {"band_gap_eV": 1.23, "gap_type": "indirect", "valence_top_at": "Z", "conduction_bottom_at": "Γ", "least_direct_gap_eV": 2.45, "least_direct_gap_at": "Γ", "band_gap_with_spin_orbit_eV": 1.19}, "ground_state": {"method": "r²SCAN", "program": "dft", "energy_above_hull_meV_per_atom": 16, "band_gap_eV": 0.79, "magnetic_order": "none"}, "notes_on_the_results": {"notes": ["The gap with spin–orbit coupling is HSE06's, less the 0.04 eV that the coupling takes from the gap in r²SCAN on this structure.", "The remaining notes are on the crystal's structure and ground state.", "The crystal's relaxation began in space group P1 with 6 atoms in the primitive cell, and ended within 0.03 Å of the higher symmetry of space group P4mm."]}, "run_times": {"this_property": ["HSE06 single point with band energies (6 atoms, 112 k-points, bands at 4 k-points): 37 s on 16 vCPUs (AMD EPYC).", "HSE06 single point (6 atoms, 112 k-points): 78 s on 16 vCPUs (AMD EPYC).", "r²SCAN+SOC single point with band energies (6 atoms, 112 k-points, with a search for the band edges over many further k-points): 34 s on 16 vCPUs (AMD EPYC).", "Together these used 40 vCPU-minutes.", "Of these, the runs added for a study of the band edges with spin–orbit coupling (methods run: r²SCAN+SOC) used 9.1 vCPU-minutes.", "A calculation may also rest on runs that weren't added for it."]}}